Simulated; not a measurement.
{"formula": "Ho3PON4", "space_group": "I4/mcm", "property": "band gap", "method": {"name": "HSE06, without phonons or spin–orbit coupling", "program": "our DFT code", "known_error": "In our tests on six semiconductors with 4f electrons in the core, HSE06's gap was narrower than the measured one, mostly an edge of absorption, by 0.35 eV on average and by up to 0.6."}, "notes": ["Real 4f levels can lie within the gap, and absorb light below it.", "Coordinates of k are in the reciprocal axes of the conventional cell.", "The remaining notes are on the crystal's structure and ground state.", "Ho is calculated as trivalent, with its 4f electrons held in the core, so their moment and levels are left out. Its PAW file is pslibrary's, regenerated with an added f projector that was set by agreement with VASP."], "values": {"band_gap_eV": 2.73, "gap_type": "indirect", "valence_top_at": "zone-boundary point k = (0.5, 0.5, 0)", "conduction_bottom_at": "zone-boundary point k = (0, 0, 1)", "least_direct_gap_eV": 2.98, "least_direct_gap_at": "zone-boundary point k = (0.5, 0.5, 0)"}, "structure": {"cell": {"a": 6.302, "c": 10.531}, "sites": [["Ho", "4a", 0, 0, 0.25], ["Ho", "8h", 0.1747, 0.6747, 0], ["P", "4b", 0, 0.5, 0.25], ["O", "4c", 0, 0, 0], ["N", "16l", 0.142, 0.642, 0.3495]], "relaxed_in": "r²SCAN", "starting_structure": "a calculated one from the Open Quantum Materials Database"}, "ground_state": {"method": "r²SCAN", "program": "our DFT code", "energy_above_hull_meV_per_atom": 0, "band_gap_eV": 2.05, "magnetic_order_without_4f_moments": "none"}, "run_times": {"this_property": ["Our DFT code, HSE06 single point with band energies (18 atoms, 75 k-points, bands at 3 k-points): 1.9 min on 16 vCPUs (AMD EPYC)."]}}